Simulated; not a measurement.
{"formula": "BaNi6P2", "space_group": "P4/mmm", "property": "optical response and colour of a metal", "method": {"name": "r²SCAN", "program": "dft", "known_error": "In our tests on 21 metals, its reflectance near 633 nm missed the measured one by 4 percentage points in the median, but by 19 to 28 in copper, TiN and AuAl₂, and in an earlier test by 38 in VN."}, "notes": ["The spectrum is that of independent particles, without local fields or spin–orbit coupling. The free electrons' damping isn't calculated, but taken as 0.1 eV. The transitions between bands are smeared by 0.1 eV, and their lifetimes, which would smooth peaks and dips, are left out.", "A reflectance is a flat surface's at normal incidence, and the colour is that of its mirror reflection in daylight. They and ε are means over polarisations. The film is free-standing and has that mean ε, and the sunlight is AM1.5G. The sphere is far smaller than the wavelength, and a value for a range is a mean over photon energy.", "These are the figures of the magnetic order that is given, and can change much with that order. The plasma energy and colour can be far off if the moments are false.", "The lowest plasmon is taken as the first energy at which ε₁ rises through zero with an ε₂ under 2, or under 5 if that zero is sharp. The strongest peak of energy loss can lie far higher. Over 8 eV ε₁ often grazes zero, so the plasmon can be many eV wide, and another zero could have counted. Its energy hasn't been tested against measurement.", "The remaining notes are on the crystal's structure and ground state.", "r²SCAN can give a metal moments that are too large, or that the real one lacks, and can choose the wrong order."], "caution": "The crystal's structure or ground state is in some doubt; see the notes after the results.", "structure": {"cell": {"a": 3.867, "c": 8.927}, "sites": [["Ba", "1a", 0, 0, 0], ["Ni", "1b", 0, 0, 0.5], ["Ni", "1d", 0.5, 0.5, 0.5], ["Ni", "4i", 0, 0.5, 0.3336], ["P", "2h", 0.5, 0.5, 0.2201]], "relaxed_in": "r²SCAN", "starting_structure": "a calculated one from the Alexandria database"}, "values": {"unscreened_plasma_energy_of_free_electrons_eV": 3.17, "least_unscreened_plasma_energy_over_polarisations_eV": 2.15, "polarisation_of_plasmon_and_onset": "across c", "lowest_plasmon_eV": 12.74, "interband_onset_eV": null, "reflectance_percent": {"450 nm": 46, "550 nm": 54, "633 nm": 58, "650 nm": 58}, "permittivity_at_633_nm": {"ε1": -5.5, "ε2": 16}, "interband_ε2": {"0.5 eV": 60, "0.75 eV": 51, "1 eV": 45, "1.25 eV": 29, "1.5 eV": 19, "2 eV": 15, "3 eV": 8.6, "5 eV": 5.8}, "plasmonic_quality_−ε1/ε2_at_633_nm": 0.35, "colour_CIELAB": {"L*": 79, "a*": 1, "b*": 8, "C*": 8}, "sunlight_absorbed_by_an_opaque_piece_percent": 40, "daylight_through_a_10_nm_film_percent": 34, "width_of_hyperbolic_range_eV": 0.0, "absorption_of_a_small_sphere_in_water_um2_per_um3": {"400 to 700 nm": 24, "700 to 1350 nm": 5.5}, "mean_interband_ε2_from_800_to_2500_nm": 40}, "ground_state": {"method": "r²SCAN", "program": "dft", "energy_above_hull_meV_per_atom": 91, "magnetic_order": "ferromagnetic", "kind_of_order_is_decided_in_this_method": false}, "notes_on_the_results": {"notes": ["The free electrons' plasma energy is 3.17 eV (3.6 across c and 2.1 along c). The plasmon is given for light polarised across c, where the crystal conducts best. That polarisation's ε₁ first rises through zero at 4.08 eV, but with an ε₂ of 4.1 that is too damped to count as a plasmon. With such a loss a zero counts only if its width is under a fifth of its energy, and this one's width is 1.80 eV. The lowest zero that is sharp, or has little loss, is the plasmon at 12.74 eV.", "Up to 8 eV, the mean ε₂ of the transitions between bands has a local peak of 5.9 at 5.6 eV. For light polarised across c, the ε₂ of the transitions between bands is already over 1 at 0.3 eV, the lowest energy that is looked at, so no onset is given. A clear window, in which it stays under 1 just above the plasmon, is looked for only where the plasmon lies under 5 eV.", "At 633 nm, depending on the polarisation, it reflects 60% across c and 55% along c, a contrast of 5 points.", "Between 0.5 and 5 eV, a small sphere of it in water absorbs with its most prominent peak at 3.76 eV, where its cross-section for each volume is 69 μm² per μm³ and ε is −1.5 + 4.8i for the polarisation that absorbs most. The sphere's plasmon needs ε₁ near −3.5 and a small ε₂.", "From 6.41 eV to 7.06 eV, ε₁ is negative for one polarisation and positive for another, and that is the widest of several such stretches. But to count as hyperbolic it has to be larger in size than ε₂ in both, and no such range is 0.05 eV wide. Within that stretch it comes nearest at 6.80 eV, where ε is 1.2 + 4.0i across c and −0.63 + 5.5i along c.", "The remaining notes are on the crystal's structure and ground state.", "The magnetic order is undecided, since the lowest states are too close to rank with confidence."]}, "run_times": {"this_property": ["r²SCAN single point with independent-particle optics (9 atoms, 648 k-points, 324-point k-mesh for the optics, 144 bands, k·p interpolation between the k-points, spin-polarised): 3.2 min on 4 vCPUs (AMD EPYC)."]}}